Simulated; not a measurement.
{"formula": "AgZn2InS4", "space_group": "I-42m", "property": "point defect", "of": {"defect": "Ag vacancy"}, "method": {"name": "DD-RSH-CAM supercell at one k-point, with the atoms held where r²SCAN left them after a search in PBEsol, and corrected for its size", "program": "VASP 6.6.1, with our DFT code for the band gap and the permittivities, and pydefect 0.10.1 for the correction"}, "notes": ["Charges from +1 to −1 were calculated, in a supercell of 48 atoms whose images lie 10.5 Å apart. There, at one mean-value k-point, away from Γ, VASP relaxed eight defect structures with PBEsol, and then, with r²SCAN, the best at each charge that the defect held. A relaxation stops, often at its first step in the second functional, once it is predicted to gain under 4 meV more in the first or 8 meV in the second, and that gain is counted. One that runs out of steps may have up to 50 meV left. The size correction (after Kumagai and Oba) uses a static permittivity of 9.1 to 9.3 by axis.", "Only the nearest neighbours are listed, so longer bonds may be left out.", "The remaining notes are on the crystal's structure and ground state.", "r²SCAN puts Cu's and Ag's filled d levels too high, so such a compound's gap is typically 0.6 to 1.1 eV too narrow, and can close."], "caution": "Some of these results are doubtful; see the notes after them.", "structure": {"cell": {"a": 5.588, "c": 11.236}, "sites": [["Ag", "2a", 0, 0, 0], ["Zn", "4d", 0, 0.5, 0.25], ["In", "2b", 0, 0, 0.5], ["S", "8i", 0.2455, 0.2455, 0.3637]], "relaxed_in": "r²SCAN", "starting_structure": "a calculated one, made by putting other elements into a structure from the Materials Project or the Crystallography Open Database and relaxing it with the learned potential PET-OMat"}, "values": {"host_band_gap_eV": 2.75, "stable_charges": [1, -1], "further_charges_may_be_stable": true, "transition_levels": [{"charges": "+1/-1", "above_valence_band_eV": 0.13, "below_conduction_band_eV": 2.62}]}, "ground_state": {"method": "r²SCAN", "program": "our DFT code", "energy_above_hull_meV_per_atom": 18, "magnetic_order": "none"}, "notes_on_the_results": {"notes": ["VASP then ran DD-RSH-CAM on three of the defect's structures and on the perfect cell, with the atoms held. Those are the states that were stable in r²SCAN or might become so, and the hybrid hasn't tested any other charge. The valence-band top is the perfect cell's highest level, moved by r²SCAN's step from its k-point to the true top, and the gap of 2.8 eV is DD-RSH-CAM's by our DFT code. DD-RSH-CAM's share of exact exchange falls from 100% at short range to 17% at long range, which is the inverse of the crystal's electronic permittivity, and is half way between at 0.4 Å.", "As the Fermi level rises through the gap, the defect's charge goes from +1 to −1. (+1/−1) lies 0.13 eV above the valence-band top and 2.62 eV below the conduction-band bottom. It takes more than one electron at once, but there the charge 0 lies 0.01 eV higher by a hydrogen-like estimate, so near that a negative U isn't shown.", "Counting from the valence-band top, the study from r²SCAN's energies, in HSE06's gap of 2.2 eV, has (0/−1) shallow, about 0.12 eV from the valence-band top by a hydrogen-like model.", "At a charge of −1, its 4 nearest S (at first 2.53 Å away) move about 0.15 Å inwards. At a charge of +1, one S atom nearby moves 1.0 Å towards the site, and then has 1 S at 2.14 Å and 2 Zn at 2.44 Å, while one other S atom moves 0.9 Å towards the site.", "In DD-RSH-CAM some of the charge is in a band at a charge of 0, so that state is left out.", "At a charge of +1, DD-RSH-CAM leaves a force of 0.8 eV/Å, net of any in the perfect cell, on an atom, so that state might gain up to some tenths of an eV by relaxing.", "These further numbers aren't settled. A state at a charge of 0 isn't counted, since some of the charge is in a band. If it is counted, then by DD-RSH-CAM's own states, at +1, 0 and −1, (0/−1) lies 0.30 eV above the valence-band top. The energy of so spread a hole depends on the cell. At its one k-point, the perfect crystal's highest filled level lies 0.16 eV below the valence-band top, and the hole gains up to 0.30 eV by exchange with itself.", "A charge of 0 came out stable in r²SCAN, and here its energy is only an estimate, so the level that skips it may be false."], "on_the_method": {"known_error": "This sort of defect wasn't checked systematically, but donors' levels deeper than 0.1 eV were 0.4 eV from measured ones on average, and anion vacancies' 0.2 eV."}}, "run_times": {"this_property": ["Our DFT code, r²SCAN DFPT permittivity and Born charges with their ground state (8 atoms, 5×5×5 k-mesh, 7×7×7 k-mesh for the density and further k-points of its own for the field's response): 27 s on 16 vCPUs (AMD EPYC).", "Our DFT code, RPA@r²SCAN dielectric matrix at one q-point with its ground state (8 atoms, 4 k-points, 732 empty bands, 150 eV screening cutoff): 15 s on 16 vCPUs (AMD EPYC).", "Our DFT code, DD-RSH-CAM single point (8 atoms, 75 k-points): 29 s on 16 vCPUs (AMD EPYC).", "Our DFT code, r²SCAN single point (8 atoms, 75 k-points): 9 s on 4 vCPUs (AMD EPYC).", "Our DFT code, HSE06 single point (8 atoms, 75 k-points): 25 s on 16 vCPUs (AMD EPYC).", "Our DFT code, r²SCAN single point with band energies (8 atoms, 147 k-points, bands at 4 k-points): 10 s on 4 vCPUs (AMD EPYC).", "Our DFT code, r²SCAN DFPT Γ-point phonons, permittivity and Born charges with their ground state (8 atoms, 5×5×5 k-mesh, 7×7×7 k-mesh for the density and further k-points of its own for the field's response): 28 s on 16 vCPUs (AMD EPYC).", "pydefect, finite-size charge corrections, 9 runs: 2 to 3 s each on 4 vCPUs (AMD EPYC), summing to 23 s.", "Its runs, timed or not, include those on the perfect crystal, and the semilocal search for the defect's structures."]}}